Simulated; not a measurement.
{"formula": "LaMoO4", "space_group": "I4_1/a", "property": "orbital make-up of the electronic states", "method": {"name": "r²SCAN+U (U = 2.7 eV on Mo), with Löwdin's projections of the states", "program": "our DFT code", "known_error": "In our tests on eleven compounds of Cr to Ni, VASP's U, which acts on other orbitals than our DFT code's, gave the d states 1 to 9 points more of the valence edge, in one made the lowest empty state another band's, and moved the d states' centre up by up to 0.4 eV and the anion's p down by up to 0.6 in the five where those were compared, while another choice of orbitals often changes a share by 10 to 60% of itself."}, "notes": ["Our DFT code projects the states on free atoms' orbitals, made orthogonal by Löwdin's method, and our own script averages over energy, so counts and shares are approximate.", "A shell's centre is the mean energy of the middle 80% of its filled states, over all its element's atoms, and its marks are the means around their 10% and 90% points. Its count includes its share of the bonds, so a formally empty shell has one too.", "What a shell has below the lowest energy that is counted, as in the 2s bands of N, O and F, is left out, so its count can be short.", "Energies are from the valence-band top, and states are counted down to −12 eV. A shell may have gaps between its marks, so its centre is a mean and needn't be a level. Weight in a distant band can pull a mark far out, and the centre too.", "The U lowers the filled states of the shell that it acts on and raises the empty ones, so these figures depend on its size.", "The shares of the highest filled and the lowest empty state are means over any states that are degenerate with them. Those within 0.3 eV can differ, since a flatter band nearby can outweigh that state.", "The rest of the states lies in shells that aren't named, such as most elements' outer s, or in no orbital, as between the atoms. Most metals' empty p shells aren't projected on, so their neighbours' counts and shares take in part of that weight.", "The d shell of La is wide enough to take in part of the neighbours' states, so its weight in the filled states can be too high.", "The f shell of La is empty in the free atom, so its count is mixed in from other states, and its weight in the filled states depends much on the projection.", "r²SCAN puts the empty f levels of La too low, so their share of the lowest empty states can be too high.", "The remaining notes are on the crystal's structure and ground state.", "The gap in r²SCAN+U may be too narrow, but a U on Mo or W can also open a gap in a crystal that is really a metal.", "r²SCAN+U can choose the wrong magnetic order, or give one to a crystal that really has none.", "A U can give moments to a compound with one d electron that really has none, as it does the metal SrVO₃, and VO₂, whose ions really pair."], "caution": "The crystal's structure or ground state is in some doubt; see the notes after the results.", "values": {"filled_shells": {"La 5d": {"electrons_per_atom": 1.1, "centre_eV": -5.07, "lower_mark_eV": -6.4, "upper_mark_eV": -3.0}, "La 4f": {"electrons_per_atom": 0.2, "centre_eV": -4.07, "lower_mark_eV": -5.7, "upper_mark_eV": -1.7}, "Mo 4d": {"electrons_per_atom": 3.6, "centre_eV": -5.42, "lower_mark_eV": -6.6, "upper_mark_eV": -1.2}, "O 2p": {"electrons_per_atom": 4.8, "centre_eV": -4.39, "lower_mark_eV": -6.2, "upper_mark_eV": -2.9}}, "shares_within_0.3_eV_of_the_valence_band_top_percent": {"Mo 4d": 46, "O 2p": 45, "La 5d": 3, "La 4f": 2, "the rest": 4}, "shares_within_0.3_eV_of_the_conduction_band_bottom_percent": {"Mo 4d": 59, "O 2p": 26, "La 5d": 9, "La 4f": 3, "the rest": 4}, "shares_of_the_highest_filled_state_percent": {"O 2p": 48, "Mo 4d": 44, "La 4f": 3, "La 5d": 3, "the rest": 3}, "shares_of_the_lowest_empty_state_percent": {"Mo 4d": 60, "O 2p": 21, "La 5d": 14, "La 4f": 1, "the rest": 3}, "other_spins_edge_below_the_valence_band_top_eV": 2.55, "other_spins_edge_above_the_conduction_band_bottom_eV": 0.45, "top_and_bottom_have_opposite_spins": false}, "structure": {"origin_choice": 2, "cell": {"a": 5.411, "c": 11.665}, "sites": [["La", "4a", 0, 0.25, 0.125], ["Mo", "4b", 0, 0.25, 0.625], ["O", "16f", 0.1552, 0.0019, 0.2963]], "relaxed_in": "r²SCAN+U (U = 2.7 eV on Mo)", "starting_structure": "a calculated one from the Alexandria database"}, "ground_state": {"method": "r²SCAN+U", "program": "our DFT code", "energy_above_hull_meV_per_atom": 24, "magnetic_order": "ferromagnetic", "kind_of_order_is_decided_in_this_method": false}, "notes_on_the_results": {"notes": ["The remaining notes are on the crystal's structure and ground state.", "Another structure of this formula, one from Alexandria in space group C2/c, lies 14 meV per atom below the crystal.", "The magnetic order is undecided, since the lowest states are too close to rank with confidence.", "The gap depends on the order: in r²SCAN+U and on the same k-points, another state, with opposed spins and no net moment, has a gap that is 0.09 eV wider.", "The electrons with a U may settle in several states, and this is the lowest that a search found in this cell."]}, "run_times": {"this_property": ["Our DFT code, r²SCAN+U single point with density of states (12 atoms, 5×5×5 k-mesh, 12×12×12 k-mesh for the density of states, spin-polarised): 23 s on 16 vCPUs (AMD EPYC)."]}}